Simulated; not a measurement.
{"formula": "La2Cu3Zn4Ga", "space_group": "P-4m2", "property": "relaxed structure and formation energy", "method": {"name": "r²SCAN", "program": "dft", "known_error": "On alloys and other crystals with few anions or none in our tests, it missed measured formation enthalpies by 0.05 eV per atom and volumes by 1.5% on average. Its competing phases and elements may have used any of our builds. Put on one zero, their energies agreed within 0.13 meV per atom in nine of ten, but about one magnetic run in fifty ended in another state."}, "notes": ["A learned potential took the relaxation's first steps, and DFT finished it. No distortion of lower symmetry was looked for, except any that an order of spins or orbitals brings, so the crystal may be unstable against one.", "The hull is built from a list of measured and predicted phases of these elements, in the same method. Most of those were relaxed by a learned potential and then loosely by DFT, which in a few left the potential's cell as it was.", "In our tests the cohesive energies of 22 transition metals missed by 0.4 eV per atom on average, and a compound carries its elements' errors in proportion.", "The states at the Fermi level are averaged over about 0.1 eV.", "A label such as Cu1 counts that element's sites, in the structure's order.", "The formation energy is relative to double hcp La, fcc Cu, hcp Zn and α-Ga.", "Our list of phases has no other structure of this formula, so none was compared."], "values": {"formation_energy_eV_per_atom": -0.311, "energy_above_hull_meV_per_atom": 72, "cohesive_energy_eV_per_atom": 3.14, "band_gap_eV": 0.0, "states_at_fermi_level_per_eV_per_atom": 0.67, "unenhanced_sommerfeld_coefficient_mJ_per_K2_per_mol_of_atoms": 1.58, "density_g_per_cm3": 7.17, "volume_Å3_per_atom": 18.51, "magnetic_order": "none", "dimensions_of_bonding": 3, "is_polar": false, "nearest_neighbours_Å": {"Cu–Zn": 2.45, "Zn–Ga": 2.53, "La–Zn": 3.25}, "neighbours": {"La": "8 Zn (4 at 3.25 and 4 at 3.31 Å), 6 Cu (2 at 3.28 and 4 at 3.31 Å) and 2 Ga at 3.28 Å", "Cu1": "4 Zn at 2.53 Å, 4 Ga at 3.04 Å and 4 La at 3.28 Å [distorted cuboctahedron]", "Cu2": "5 Zn (1 at 2.45 and 4 at 2.47 Å) and 4 La at 3.31 Å", "Zn1 and Zn2": "4 Cu at 2.47 Å, 4 Zn at 3.04 Å and 4 La at 3.31 Å", "Zn3": "3 Cu (1 at 2.45 and 2 at 2.53 Å), 2 Ga at 2.53 Å and 4 La at 3.25 Å", "Ga": "4 Zn at 2.53 Å, 4 Cu at 3.04 Å and 4 La at 3.28 Å [distorted cuboctahedron]"}, "shortest_distances_of_other_pairs_Å": {"Cu–Cu": 3.9}, "lowest_mixture_of_other_formulas": [{"formula": "LaCu2Zn3", "space_group": "P6/mmm", "share_of_atoms": 0.733, "formation_energy_eV_per_atom": -0.313, "structure_is_by_analogy": true}, {"formula": "LaGa2", "space_group": "P6/mmm", "share_of_atoms": 0.1, "formation_energy_eV_per_atom": -0.819, "structure_is_from": "the Materials Project"}, {"formula": "LaZnGa", "space_group": "P6_3mc", "share_of_atoms": 0.1, "formation_energy_eV_per_atom": -0.627, "structure_is_by_analogy": true}, {"formula": "LaCu5", "space_group": "P6/mmm", "share_of_atoms": 0.067, "formation_energy_eV_per_atom": -0.137, "structure_is_from": "the Materials Project"}], "energy_above_that_mixture_meV_per_atom": 72}, "structure": {"cell": {"a": 4.304, "c": 9.992}, "sites": [["La", "2g", 0, 0.5, 0.248], ["Cu", "1a", 0, 0, 0], ["Cu", "2g", 0, 0.5, 0.6218], ["Zn", "1c", 0.5, 0.5, 0.5], ["Zn", "1d", 0, 0, 0.5], ["Zn", "2g", 0, 0.5, 0.867], ["Ga", "1b", 0.5, 0.5, 0]], "relaxed_in": "r²SCAN", "before_relaxation": {"source": "a calculated one from the Alexandria database", "space_group": "P-4m2", "cell": {"a": 4.247, "c": 10.552}, "sites": [["La", "2g", 0, 0.5, 0.2497], ["Cu", "1a", 0, 0, 0], ["Cu", "2g", 0, 0.5, 0.6312], ["Zn", "1c", 0.5, 0.5, 0.5], ["Zn", "1d", 0, 0, 0.5], ["Zn", "2g", 0, 0.5, 0.8666], ["Ga", "1b", 0.5, 0.5, 0]]}}, "notes_on_the_results": {"notes": ["No lower state came from starting with parallel or opposed spins. The first, coarse run had moments, which died in the relaxation."]}, "run_times": {"relaxation_and_ground_state": ["The learned potential PET-MAD, first guess at the structure, which DFT may not use (10 atoms): 10 s on 4 vCPUs (AMD EPYC).", "r²SCAN single point, 8 runs (10 atoms): from 8 s (192 k-points, light settings) to 44 s (192 k-points, spin-polarised, light settings) on 4 vCPUs (AMD EPYC), summing to 3.1 min.", "r²SCAN single point, 4 runs (20 atoms, spin-polarised, light settings): from 19 s (98 k-points) to 39 s (96 k-points) on 16 vCPUs (AMD EPYC), summing to 1.8 min.", "r²SCAN relaxation, 2 runs (10 atoms, 216 k-points, spin-polarised, 5 steps): 23 to 28 s each on 16 vCPUs (AMD EPYC).", "r²SCAN single point with band energies (10 atoms, 256 k-points, bands at 126 k-points): 13 s on 16 vCPUs (AMD EPYC).", "Together these used 59 vCPU-minutes."]}}